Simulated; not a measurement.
{"formula": "LiNiPO4", "space_group": "Pnma", "property": "the optical frequencies, with the atoms that move in each", "method": {"name": "lattice dynamics at Γ, starting from the crystal as relaxed in r²SCAN+D4", "program": "our DFT code", "run_in": "r²SCAN+D4", "as_run": ["Our DFT code calculated the vibrations at Γ from displacements in r²SCAN+D4, for the relaxed crystal, in its magnetic order."], "in_general": "The harmonic frequencies at the zone centre of the primitive cell are calculated in the ground state's own method and magnetic order, for a metal or an insulator. They leave out the longitudinal shift, anharmonicity and the rest of the zone, so they can't show that a crystal is stable. Against 15 or more crystals' measurements, r²SCAN's and HSE06's highest frequency was typically 2 or 3% off, more if soft. Our DFT code gives the force constants, or VASP the forces on displaced atoms, from which our own scripts take them. The scripts impose the crystal's symmetry and the acoustic sum rule, and find the modes."}, "notes": ["Our DFT code calculated the vibrations at Γ from displacements in r²SCAN+D4, for the relaxed crystal, in its magnetic order."], "values": {"lowest_optical_vibration_at_Γ_in_cm⁻¹": 116, "highest_vibration_at_Γ_without_the_longitudinal_shift_in_cm⁻¹": 1138}, "structure": {"cell": {"a": 9.964, "b": 5.819, "c": 4.655}, "sites": [["Li", "4a", 0, 0, 0], ["Ni", "4c", 0.2258, 0.25, 0.4841], ["P", "4c", 0.4066, 0.25, 0.9176], ["O", "4c", 0.0504, 0.25, 0.7043], ["O", "4c", 0.4025, 0.25, 0.2442], ["O", "8d", 0.1656, 0.5406, 0.2757]], "relaxed_in": "r²SCAN+D4", "starting_structure": "a measured one from the Crystallography Open Database"}, "notes_on_the_results": {"notes": ["Optical vibrations at Γ in cm⁻¹, each with the element that has the largest share of its kinetic energy: 116 (54% Ni), 123 (61% Ni), 129 (43% O), 165 (54% O), 173 (70% Ni), 178 (62% Ni), 185 (45% O), 189 (73% O), 194 (46% O), 197 (81% Ni), 202 (62% Ni), 202 (86% O), 202 (53% Li), 207 (92% Ni), 222 (60% Li), 228 (41% O), 234 (49% Li), 245 (44% O), 253 (49% O), 257 (59% O), 258 (91% Li), 261 (64% O), 262 (84% O), 263 (63% Li), 265 (32% Li), 266 (57% O), 277 (53% Li), 292 (40% O), 301 (61% O), 311 (93% O), 312 (36% Ni), 312 (72% Li), 312 (53% Ni), 327 (93% O), 329 (90% O), 330 (46% Li), 334 (78% O), 356 (85% O), 360 (91% O), 364 (51% Li), 375 (51% Li), 423 (97% O), 442 (96% O), 451 (82% O), 453 (49% Li), 459 (66% Li), 464 (95% O), 466 (63% O), 469 (98% O), 499 (90% O), 504 (75% Li), 519 (94% O), 519 (71% Li), 535 (63% O), 538 (61% O), 566 (64% O), 570 (79% O), 571 (77% O), 581 (82% O), 582 (82% O), 589 (79% O), 631 (77% O), 635 (64% O), 648 (67% O), 648 (79% O), 930 (98% O), 932 (99% O), 936 (98% O), 936 (98% O), 940 (60% O), 947 (58% O), 962 (58% O), 971 (57% O), 1005 (59% O), 1014 (59% O), 1021 (61% O), 1075 (58% O), 1075 (57% O), 1090 (58% O), 1099 (55% O), 1138 (56% O). In a polar crystal these are the transverse frequencies.", "Each element's frequency in cm⁻¹, if one of its atoms moved in every primitive cell, all in step, with the other atoms held, as a root mean square over sites and directions: Li 373, Ni 234, P 733 and O 598. The root mean square of all the frequencies at Γ, with the three acoustic ones as zero, is 556 cm⁻¹."]}, "run_times": {"this_calculation": ["Our DFT code, r²SCAN+D4 finite-difference Γ-point phonons with their ground state (28 atoms, 36 k-points, spin-polarised): 30 min on 16 vCPUs (AMD EPYC)."]}}